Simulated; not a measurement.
{"formula": "K2Li2TiS4", "space_group": "P4_2/mcm", "property": "lattice thermal conductivity", "of": {"temperature_K": 600}, "method": {"name": "the phonons' Boltzmann equation by relaxation times, with three-phonon and isotope scattering, and wave-like tunnelling between branches, on forces from r²SCAN", "program": "The DFT code and phono3py 4.13, with our own scripts for the force constants", "known_error": "In our tests near 300 K, some in PBEsol, crystals that were too anharmonic for this method or had imaginary modes came out at 0.3 to 4 times the measured value."}, "notes": ["The crystal is taken as perfectly ordered, and any mixing of its elements on one kind of site, as in a solid solution, would usually lower the conductivity, and greatly if their masses differ widely.", "The remaining notes are on the crystal's structure and ground state.", "The gap in r²SCAN is typically 20 to 30% too narrow, by our tests."], "caution": "Some of these results are doubtful; see the notes after them.", "values": {"conductivity_W_per_m_K": null}, "structure": {"cell": {"a": 5.827, "c": 12.797}, "sites": [["K", "4i", 0.2584, 0.2584, 0], ["Li", "4e", 0, 0.5, 0.25], ["Ti", "2b", 0, 0, 0.25], ["S", "8o", 0.2248, 0.2248, 0.3507]], "relaxed_in": "r²SCAN", "starting_structure": "a guess, made by putting other elements into another crystal's structure, and relaxing or resizing it with learned potentials"}, "ground_state": {"method": "r²SCAN", "program": "dft", "energy_above_hull_meV_per_atom": 0, "magnetic_order": "none"}, "notes_on_the_results": {"notes": ["The conductivity isn't settled, since the fitted force constants give imaginary phonons, among them one of 5i cm⁻¹ at Z (in the Brillouin zone of P4_2/mcm), moving the atoms mostly perpendicular to c, with 52% of its kinetic energy on S, 22% on K and 20% on Ti, which may be the fit's error or a real instability.", "With the imaginary modes simply left out, phono3py gives 0.74 W/(m K) at 600 K, as a mean over directions, with principal values from 0.60 to 0.81. That is by relaxation times and tunnelling, and without four-phonon scattering. It may be far off, and counts as no value. In our test in DFT, five real crystals with modes of up to 110i cm⁻¹ came out at 0.3 to 1.9 times their measured conductivities.", "Its harmonic spectrum, by frozen waves, leaves it unsettled whether any mode is imaginary. The lowest came out at 6i cm⁻¹ at Z."]}, "run_times": {"this_property": ["Drawing of randomly displaced supercells: 1 s on 4 vCPUs (AMD EPYC).", "r²SCAN single point, 70 runs: from 9 s (54 atoms, 6 k-points) to 40 s (90 atoms, 6 k-points) on 16 vCPUs, summing to 23 min.", "r²SCAN DFPT permittivity and Born charges with their ground state (18 atoms, 75 k-points, further k-points of its own for the field's response): 16 s on 16 vCPUs (Intel Xeon).", "phono3py, harmonic phonons, after a fit of force constants to given forces (18 atoms, 405 q-points): 34 s on 16 vCPUs (AMD EPYC).", "phono3py, phonon Boltzmann transport by relaxation times with three-phonon scattering, after a fit of force constants to given forces (18 atoms, 405 q-points): 63 s on 16 vCPUs (AMD EPYC).", "Together these used 6.6 vCPU-hours."]}}